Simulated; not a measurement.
{"formula": "SrGe2", "space_group": "P-3m1", "property": "plasma frequency and Fermi velocity", "method": {"name": "r²SCAN", "program": "The DFT code and BoltzTraP2 26.3.1", "known_error": "In our tests on 28 metals, its plasma frequencies missed the measured ones by 13% in the median and were mostly too high, most of all in the magnets Fe and FeSn, at 1.7 and 2.6 times the measured."}, "notes": ["BoltzTraP2 interpolated the bands from 2164 irreducible k-points. The sums over the Fermi surface are at 300 K, without spin–orbit coupling. The plasma frequency is Drude's, unscreened. All electrons are taken to have one mean free path λ, which isn't calculated. Correlations that make electrons heavier are left out.", "The remaining notes are on the crystal's structure and ground state.", "The measured crystal that matches it was made under high pressure, and may be only metastable at normal pressure."], "structure": {"cell": {"a": 4.124, "c": 5.166}, "sites": [["Sr", "1a", 0, 0, 0], ["Ge", "2d", "1/3", "2/3", 0.4046]], "relaxed_in": "r²SCAN", "starting_structure": "a measured one from the Crystallography Open Database"}, "values": {"plasma_frequency_eV": 1.61, "rms_fermi_velocity_1e5_m_per_s": 5.2, "resistivity_times_mean_free_path_1e-16_ohm_m2": 109, "lowest_plasma_frequency_eV": 1.06, "highest_plasma_frequency_eV": 1.83, "resistivity_times_mean_free_path_along_best_axis_1e-16_ohm_m2": 85.5, "resistivity_times_mean_free_path_along_worst_axis_1e-16_ohm_m2": 243}, "ground_state": {"method": "r²SCAN", "program": "dft", "energy_above_hull_meV_per_atom": 0, "magnetic_order": "none"}, "notes_on_the_results": {"notes": ["The plasma frequency is 1.83 eV in the ab plane and 1.06 along c, with a root mean square of 1.61.", "The resistivity times λ is 85.5 × 10⁻¹⁶ Ω m² in the ab plane and 243 along c, with a harmonic mean of 109."]}, "run_times": {"this_property": ["r²SCAN single point with band energies, 6 runs (3 atoms, 800 k-points): from 4 s (bands at 101 k-points) to 19 s (bands at 724 k-points) on 4 vCPUs, summing to 61 s.", "r²SCAN single point with band energies (3 atoms, 800 k-points, bands at 2,164 k-points): 25 s on 16 vCPUs (Intel Xeon).", "BoltzTraP2, band interpolation and Boltzmann transport, 4 runs (3 atoms, 2 bands): from 4 s (101 irreducible k-points) to 22 s (2,164 irreducible k-points) on 4 vCPUs (AMD EPYC), summing to 36 s.", "Together these used 13 vCPU-minutes."]}}